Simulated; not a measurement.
{"material": "amorphous Si₆₂Zr₂₂Al₁₆ oxynitride with 25% N", "family": "silicate glasses and oxynitrides", "design": {"base": "Si", "second": "Al", "second_percent": 16, "third": "Zr", "third_percent": 22, "fourth": null, "fourth_percent": 0, "nitrogen": 25}, "nominal_atomic_percent": {"Al": 5.91, "N": 15.76, "O": 47.29, "Si": 22.91, "Zr": 8.13}, "method": "One cell of this glass, which learned potentials quenched from the melt and DFT then relaxed. One cell's values scatter about the glass's. Springs kept the hot anions from pairing. So fast a quench leaves more disorder than a real glass has, and the composition may really crystallise or unmix. VASP then calculated the cells in r²SCAN+rVV10 at one k-point, without spin. A cell counts as relaxed if no force is over 0.15 eV/Å. A learned potential proposes how the ions follow a strain or a field, and directions in which it slides are pinned. That can leave one cell's modulus a fifth too high. The moduli are Voigt's averages, an upper bound. Neighbours are counted within 1.32 times the cation's usual distance to its three nearest anions, and their means are over the cations. The mean bond length averages each kind of bond's median. The formation energy is from the elements' crystals and molecules, whose runs had their own cutoff and k-meshes, with no correction. The electrons' responses are plain r²SCAN's. The spectrum is of independent electrons on a finer mesh, with the empty bands raised by HSE06's shift. Tauc's line is fitted where α is 30,000 to 200,000 per cm, and no gap is given where it ends well below the cells' lowest transitions. The index is at 633 nm, from ε∞ in a finite field, with that spectrum's dispersion.", "check_against_measurements": {"summary": "Against measurements on dense films and bulk glasses of oxides and oxynitrides, this method's mean error, and its root-mean-square error in a change, were: density 1% low and 5% (45 cases); Young's modulus 18% low and 21% (29 cases); index 1% high and 3% (34 cases); dielectric constant κ 3% low and 37% (76 cases); Tauc gap 13% low and 23% (31 cases, and 1 with no value). Over amorphous materials of all sorts, they were 1% high and 2% for 50 bond lengths, and 1% high and 13% for 53 coordination numbers. No formation energy or thermal conductivity was compared.", "properties": {"density": {"bar": "met", "least_change_taken_as_resolved": "12%"}, "Young's modulus": {"bar": "missed, with an error in a change of 21% (23% among films), against a bar of 11% and 64% for predicting no change", "least_change_taken_as_resolved": "26%"}, "refractive index": {"bar": "missed, with an error in a change of 4.1% among films, against a bar of 3.5% and 19% for predicting no change", "least_change_taken_as_resolved": "7%"}, "dielectric constant κ": {"bar": "missed, with an error in a change of 37% (45% among films), against a bar of 15% and 90% for predicting no change", "least_change_taken_as_resolved": "45%"}, "Tauc gap": {"bar": "missed, with an error in a change of 23%, against a bar of 9% and 39% for predicting no change", "least_change_taken_as_resolved": "26%"}, "mean bond length": {"bar": "missed, with an error in a change of 2.7% among films, against a bar of 2% and 22% for predicting no change", "least_change_taken_as_resolved": "4%"}, "mean coordination number": {"bar": "missed, with an error in a change of 13% (15% among films), against a bar of 10% and 69% for predicting no change", "least_change_taken_as_resolved": "17%"}}}, "atoms_in_the_cell": {"Al": 6, "N": 16, "O": 49, "Si": 24, "Zr": 8}, "density_g_per_cm3": 3.162, "youngs_modulus_gpa": 101.99, "mean_coordination": 4.368, "mean_bond_length_angstrom": 1.807, "formation_energy_ev_per_atom": -2.585, "static_dielectric_constant": 8.206, "refractive_index": 1.793, "tauc_gap_ev": 3.654, "bulk_modulus_gpa": 69.498, "shear_modulus_gpa": 40.62, "electronic_dielectric_constant": 3.123, "hse06_gap_between_levels_at_gamma_ev": 3.247, "failures": [], "structure_from_the_learned_potential": {"cubic_cell_side_angstrom": 11.059, "positions_angstrom": {"Al": [[5.287, 7.435, 1.86], [5.007, 4.094, 9.351], [10.367, 8.39, 1.413], [5.188, 2.145, 6.591], [4.964, 9.237, 9.116], [9.169, 3.149, 1.97]], "N": [[10.744, 10.312, 4.46], [4.002, 9.453, 7.48], [10.98, 2.258, 7.776], [5.096, 5.448, 8.062], [10.999, 6.87, 2.31], [5.474, 5.071, 5.236], [4.905, 7.188, 3.63], [7.454, 7.264, 4.768], [6.186, 6.251, 0.906], [6.28, 8.006, 8.979], [1.658, 5.494, 0.637], [0.323, 2.355, 5.324], [3.544, 9.495, 4.837], [8.195, 4.269, 0.966], [1.721, 0.01, 6.365], [5.222, 7.46, 6.396]], "O": [[3.659, 8.122, 9.869], [6.157, 9.718, 5.388], [7.731, 10.864, 1.022], [4.0, 3.386, 6.32], [10.516, 4.628, 7.296], [3.962, 1.739, 10.624], [10.085, 7.855, 7.858], [8.787, 3.106, 6.032], [5.315, 2.355, 8.43], [5.777, 3.886, 2.264], [10.019, 10.753, 10.517], [10.226, 5.694, 0.004], [5.412, 10.85, 9.563], [0.62, 4.951, 4.271], [1.998, 7.23, 4.024], [8.352, 0.677, 4.984], [10.293, 10.254, 1.899], [8.37, 2.838, 3.473], [7.656, 9.511, 3.205], [0.728, 9.659, 8.904], [3.194, 0.545, 1.674], [8.662, 9.258, 5.721], [8.912, 8.285, 0.553], [2.97, 5.784, 6.554], [4.398, 0.676, 6.104], [3.236, 0.799, 8.42], [1.75, 10.142, 3.131], [2.051, 2.839, 0.711], [3.217, 2.23, 3.83], [3.424, 7.331, 1.721], [1.542, 0.367, 10.749], [3.438, 4.475, 9.977], [1.409, 7.108, 9.107], [10.165, 0.103, 6.83], [9.529, 1.674, 1.141], [8.009, 5.907, 9.839], [0.999, 3.948, 9.591], [9.448, 3.684, 9.583], [7.621, 6.266, 7.259], [5.557, 11.012, 2.794], [10.698, 7.295, 5.032], [6.343, 2.386, 5.235], [5.997, 8.917, 1.194], [10.811, 4.008, 2.051], [0.732, 8.876, 0.294], [6.035, 3.838, 10.654], [3.22, 4.986, 3.32], [1.533, 8.168, 6.914], [0.574, 1.4, 2.763]], "Si": [[6.191, 6.795, 7.803], [2.093, 4.151, 10.757], [5.866, 6.667, 4.923], [7.385, 8.937, 4.679], [10.795, 3.64, 8.696], [2.646, 1.339, 0.431], [4.568, 1.117, 9.293], [0.528, 8.194, 8.223], [9.484, 10.69, 5.47], [0.305, 10.916, 3.049], [0.079, 5.458, 1.311], [8.91, 4.828, 10.608], [0.471, 6.499, 3.909], [9.293, 0.164, 0.842], [3.254, 11.003, 7.045], [0.495, 10.269, 10.37], [6.69, 10.145, 2.039], [6.515, 4.573, 0.945], [3.344, 6.62, 3.272], [7.966, 2.266, 4.889], [10.367, 3.227, 6.408], [0.433, 1.095, 6.634], [4.761, 9.08, 5.948], [4.378, 4.952, 6.543]], "Zr": [[2.21, 7.392, 0.034], [1.507, 9.293, 5.112], [7.318, 7.498, 10.763], [4.761, 3.685, 3.873], [3.215, 7.268, 7.827], [3.706, 0.154, 3.531], [1.239, 3.1, 3.613], [9.068, 7.137, 6.277]]}}, "structure_relaxed_by_dft": {"cubic_cell_side_angstrom": 11.056, "positions_angstrom": {"Al": [[5.273, 7.439, 1.857], [5.0, 4.085, 9.349], [10.356, 8.397, 1.425], [5.189, 2.132, 6.583], [4.949, 9.23, 9.124], [9.172, 3.152, 1.96]], "N": [[10.732, 10.322, 4.458], [4.007, 9.446, 7.469], [10.984, 2.271, 7.76], [5.1, 5.428, 8.057], [10.988, 6.878, 2.313], [5.473, 5.059, 5.227], [4.909, 7.176, 3.63], [7.468, 7.252, 4.768], [6.17, 6.25, 0.897], [6.258, 7.998, 8.972], [1.66, 5.494, 0.651], [0.353, 2.356, 5.319], [3.527, 9.474, 4.839], [8.194, 4.287, 0.964], [1.72, 11.055, 6.348], [5.222, 7.44, 6.398]], "O": [[3.65, 8.125, 9.869], [6.158, 9.694, 5.38], [7.723, 10.882, 1.032], [4.0, 3.369, 6.307], [10.542, 4.648, 7.288], [3.947, 1.742, 10.618], [10.084, 7.857, 7.849], [8.823, 3.15, 5.991], [5.302, 2.351, 8.422], [5.784, 3.884, 2.266], [10.007, 10.748, 10.506], [10.225, 5.703, 11.054], [5.397, 10.844, 9.567], [0.568, 4.958, 4.287], [2.005, 7.213, 4.018], [8.354, 0.687, 5.019], [10.291, 10.267, 1.895], [8.366, 2.816, 3.454], [7.673, 9.518, 3.209], [0.738, 9.651, 8.91], [3.194, 0.521, 1.674], [8.667, 9.249, 5.735], [8.9, 8.293, 0.571], [2.976, 5.776, 6.534], [4.396, 0.667, 6.089], [3.227, 0.792, 8.409], [1.742, 10.134, 3.131], [2.052, 2.839, 0.732], [3.209, 2.225, 3.827], [3.42, 7.334, 1.723], [1.537, 0.371, 10.745], [3.436, 4.483, 9.983], [1.406, 7.095, 9.11], [10.178, 0.088, 6.846], [9.541, 1.688, 1.12], [7.992, 5.929, 9.842], [0.996, 3.923, 9.609], [9.436, 3.711, 9.561], [7.624, 6.265, 7.264], [5.56, 11.019, 2.815], [10.734, 7.365, 5.027], [6.361, 2.387, 5.253], [5.995, 8.923, 1.209], [10.805, 4.017, 2.049], [0.724, 8.878, 0.301], [6.025, 3.824, 10.656], [3.214, 4.97, 3.314], [1.542, 8.169, 6.92], [0.581, 1.414, 2.759]], "Si": [[6.187, 6.783, 7.808], [2.092, 4.15, 10.768], [5.875, 6.654, 4.921], [7.401, 8.925, 4.681], [10.794, 3.641, 8.694], [2.64, 1.337, 0.446], [4.556, 1.116, 9.29], [0.534, 8.185, 8.226], [9.481, 10.684, 5.487], [0.304, 10.929, 3.051], [0.076, 5.466, 1.31], [8.903, 4.844, 10.6], [0.471, 6.509, 3.91], [9.29, 0.175, 0.836], [3.248, 10.988, 7.032], [0.491, 10.267, 10.373], [6.693, 10.152, 2.054], [6.512, 4.572, 0.942], [3.35, 6.607, 3.27], [7.976, 2.275, 4.889], [10.405, 3.249, 6.385], [0.444, 1.092, 6.632], [4.756, 9.061, 5.937], [4.384, 4.933, 6.539]], "Zr": [[2.202, 7.391, 0.038], [1.471, 9.266, 5.1], [7.303, 7.51, 10.765], [4.762, 3.669, 3.868], [3.227, 7.26, 7.808], [3.695, 0.145, 3.547], [1.25, 3.115, 3.614], [9.079, 7.103, 6.276]]}}, "run_times": ["melt and quench on the learned potential PET-MAD-S 1.6 (with VASP's single points, to correct its pressure), 6 runs (100 to 103 atoms): 3,040 to 9,705 s each on 4 vCPUs (AMD EPYC, Intel Xeon).", "r²SCAN+rVV10 relaxation in VASP, 6 runs (100 to 103 atoms): 219 to 739 s each on 16 vCPUs (AMD EPYC, Intel Xeon).", "r²SCAN response to a field in VASP, 4 runs (100 to 103 atoms): 1,398 to 2,138 s each on 16 vCPUs (AMD EPYC, Intel Xeon).", "r²SCAN+rVV10 force constants in VASP, 4 runs (100 to 103 atoms): 385 to 809 s each on 16 vCPUs (AMD EPYC, Intel Xeon).", "r²SCAN+rVV10 elastic constants in VASP, 6 runs (100 to 103 atoms): 631 to 1,169 s each on 16 vCPUs (AMD EPYC).", "HSE06 levels in VASP, 4 runs (100 to 103 atoms): 152 to 258 s each on 16 vCPUs (AMD EPYC).", "r²SCAN optical spectrum in VASP, 4 runs (100 to 103 atoms): 429 to 657 s each on 16 vCPUs (AMD EPYC, Intel Xeon)."]}